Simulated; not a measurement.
{"formula": "Cu2Au6Sn", "space_group": "C2/m", "property": "band gap", "method": {"name": "HSE06, without phonons or spin–orbit coupling", "program": "dft", "known_error": "In our tests HSE06 closed several narrow gaps, of up to 0.3 eV, and an optical one of 0.75 eV. A zero can also be false where the real crystal has a lower symmetry."}, "values": {"band_gap_eV": 0.0, "band_gap_with_spin_orbit_eV": null}, "structure": {"cell": {"a": 9.244, "b": 3.839, "c": 9.029, "beta": 107.48}, "sites": [["Cu", "4i", 0.3185, 0, 0.7491], ["Au", "4i", 0.0056, 0, 0.3203], ["Au", "4i", 0.3166, 0, 0.1201], ["Au", "4i", 0.3376, 0, 0.4478], ["Sn", "2a", 0, 0, 0]], "relaxed_in": "r²SCAN", "starting_structure": "a calculated one from the Alexandria database"}, "ground_state": {"method": "r²SCAN", "program": "dft", "energy_above_hull_meV_per_atom": 62, "band_gap_eV": 0.0, "band_gap_with_spin_orbit_eV": 0.0, "magnetic_order": "none"}, "notes_on_the_results": {"notes": ["HSE06 with spin–orbit coupling wasn't run, since so plain a metal would have no gap with it either."]}, "run_times": {"this_property": ["HSE06 single point with band energies (9 atoms, 120 k-points, bands at 10 k-points): 56 s on 16 vCPUs (Intel Xeon)."]}}